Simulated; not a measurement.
{"formula": "LaPdAgAu", "space_group": "R3m", "property": "relaxed structure and formation energy", "method": {"name": "r²SCAN", "program": "dft", "known_error": "On alloys and other crystals with few anions or none in our tests, it missed measured formation enthalpies by 0.05 eV per atom and volumes by 1.5% on average. Its competing phases and elements may have used any of our builds. Put on one zero, their energies agreed within 0.13 meV per atom in nine of ten, but about one magnetic run in fifty ended in another state."}, "notes": ["A learned potential took the relaxation's first steps, and DFT finished it. No distortion of lower symmetry was looked for, except any that an order of spins or orbitals brings, so the crystal may be unstable against one.", "The values with spin–orbit coupling rest on a further run, with no atom moved. All the others leave it out.", "The hull is built from a list of measured and predicted phases of these elements, in the same method. Most of those were relaxed by a learned potential and then loosely by DFT, which in a few left the potential's cell as it was.", "In our tests the cohesive energies of 22 transition metals missed by 0.4 eV per atom on average, and a compound carries its elements' errors in proportion.", "The states at the Fermi level are averaged over about 0.1 eV.", "The formation energy is relative to double hcp La, fcc Pd (ferromagnetic in r²SCAN, unlike the real metal; the moments lower that metal by about 10 meV per Pd atom), fcc Ag and fcc Au.", "Our list of phases has no other structure of this formula, so none was compared."], "structure": {"cell": {"a": 4.651, "c": 14.287}, "sites": [["La", "3a", 0, 0, 0], ["Pd", "3a", 0, 0, 0.2126], ["Ag", "3a", 0, 0, 0.5114], ["Au", "3a", 0, 0, 0.7819]], "relaxed_in": "r²SCAN", "before_relaxation": {"source": "a calculated one from the Alexandria database", "space_group": "R3m", "cell": {"a": 4.726, "c": 14.022}, "sites": [["La", "3a", 0, 0, 0], ["Pd", "3a", 0, 0, 0.2147], ["Ag", "3a", 0, 0, 0.5116], ["Au", "3a", 0, 0, 0.7794]]}}, "values": {"formation_energy_eV_per_atom": -0.611, "energy_above_hull_meV_per_atom": 61, "cohesive_energy_eV_per_atom": 4.19, "band_gap_eV": 0.0, "states_at_fermi_level_per_eV_per_atom": 0.37, "unenhanced_sommerfeld_coefficient_mJ_per_K2_per_mol_of_atoms": 0.87, "density_g_per_cm3": 10.24, "volume_Å3_per_atom": 22.3, "magnetic_order": "none", "formation_energy_with_spin_orbit_eV_per_atom": -0.612, "band_gap_with_spin_orbit_eV": 0.0, "states_at_fermi_level_with_spin_orbit_per_eV_per_atom": 0.39, "dimensions_of_bonding": 3, "is_polar": true, "nearest_neighbours_Å": {"Pd–Ag": 2.73, "Ag–Au": 2.83, "La–Pd": 3.04}, "neighbours": {"La": "4 Pd (1 at 3.04 and 3 at 3.19 Å), 4 Au (1 at 3.12 and 3 at 3.15 Å) and 3 Ag at 3.48 Å", "Pd": "3 Ag at 2.73 Å, 3 Au at 3.02 Å and 4 La (1 at 3.04 and 3 at 3.19 Å)", "Ag": "3 Pd at 2.73 Å, 3 Au at 2.83 Å and 3 La at 3.48 Å", "Au": "3 Ag at 2.83 Å, 3 Pd at 3.02 Å and 4 La (1 at 3.12 and 3 at 3.15 Å)"}, "lowest_mixture_of_other_formulas": [{"formula": "LaPdAu", "space_group": "P-62m", "share_of_atoms": 0.75, "formation_energy_eV_per_atom": -0.896, "structure_is_by_analogy": true}, {"formula": "Ag", "share_of_atoms": 0.25}], "energy_above_that_mixture_meV_per_atom": 61}, "notes_on_the_results": {"notes": ["No lower state came from starting with parallel or opposed spins."]}, "run_times": {"relaxation_and_ground_state": ["The learned potential PET-MAD, first guess at the structure, which DFT may not use (4 atoms): 11 s on 4 vCPUs (AMD EPYC).", "r²SCAN single point, 7 runs: from 13 s (4 atoms, 432 k-points, light settings) to 37 s (8 atoms, 256 k-points, spin-polarised, light settings) on 4 vCPUs (Intel Xeon), summing to 2.3 min.", "r²SCAN single point, 2 runs (8 atoms, spin-polarised, light settings): 18 s (216 k-points) and 20 s (256 k-points) on 16 vCPUs (Intel Xeon).", "r²SCAN relaxation (4 atoms, 448 k-points, 6 steps): 34 s on 4 vCPUs (Intel Xeon).", "r²SCAN relaxation (4 atoms, 14×14×14 k-mesh, 6 steps): 67 s on 16 vCPUs (Intel Xeon).", "r²SCAN single point with band energies (4 atoms, 675 k-points, bands at 264 k-points): 43 s on 4 vCPUs (Intel Xeon).", "r²SCAN single point with density of states (4 atoms, 1,600 k-points): 50 s on 4 vCPUs (Intel Xeon).", "r²SCAN+SOC single point with density of states (4 atoms, 1,600 k-points): 35 s on 16 vCPUs (Intel Xeon).", "Together these used 56 vCPU-minutes."]}}